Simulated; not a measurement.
{"formula": "Cr4GaAl", "space_group": "P4/mmm", "property": "magnetic ground state among collinear orders", "method": {"name": "r²SCAN", "program": "dft", "known_error": "On metals of V to Ni other than oxides and halides in our tests, it told rightly whether a magnet has a net moment or is an antiferromagnet in 82 of 96, made strong magnets' net moments 14% too large on average, and gave moments to 13 of 22 that have no magnetic order. Its competing phases and elements may have used any of our builds. Put on one zero, their energies agreed within 0.13 meV per atom in nine of ten, but about one magnetic run in fifty ended in another state."}, "notes": ["The moments are spins alone, and a site's is that within a sphere whose radius is about 0.4 of its atom's shortest bond.", "A label such as Cr1 counts that element's sites, in the structure's order.", "The polarisation is averaged over about 0.1 eV.", "Moments that are too large can reverse the polarisation's sign, as they do in iron.", "r²SCAN puts the magnetic metals Cr, Fe and Co too low in energy beside many of their compounds, so one that has been made can seem unstable, most of all where that element is among its competing phases.", "In our tests r²SCAN made most magnetic metals' net moments too large, a few by over half. A weak moment can be several times too large, and even a large one may not be real."], "caution": "Some of these results are doubtful; see the notes after them.", "values": {"magnetic_order": "ferrimagnetic", "kind_of_order_is_decided_in_this_method": true, "net_moment_μB_per_formula_unit": 0.08, "magnetisation_T": 0.011, "site_moments_μB": {"Cr1": -2.43, "Cr2": 2.5, "Ga": -0.1, "Al": 0.07}, "spin_polarisation_at_fermi_level_percent": 32, "list_of_orders": [{"order": "the ground state's order (spins opposed in all of the Cr1–Cr2 pairs at 2.52 Å, none of the Cr2–Cr2 pairs at 3.06 Å and none of the Cr1–Cr1 pairs at 3.07 Å)", "energy_meV_per_magnetic_atom": 0}, {"order": "spins opposed in all of the Cr1–Cr2 pairs at 2.52 Å, all of the Cr2–Cr2 pairs at 3.06 Å and none of the Cr1–Cr1 pairs at 3.07 Å", "energy_meV_per_magnetic_atom": 84}, {"order": "spins opposed in all of the Cr1–Cr2 pairs at 2.52 Å, none of the Cr2–Cr2 pairs at 3.06 Å and all of the Cr1–Cr1 pairs at 3.07 Å", "energy_meV_per_magnetic_atom": 115}]}, "structure": {"cell": {"a": 3.02, "c": 8.821}, "sites": [["Cr", "2g", 0, 0, 0.3258], ["Cr", "2h", 0.5, 0.5, 0.1733], ["Ga", "1a", 0, 0, 0], ["Al", "1d", 0.5, 0.5, 0.5]], "relaxed_in": "r²SCAN", "starting_structure": "a calculated one from the Open Quantum Materials Database"}, "ground_state": {"method": "r²SCAN", "program": "dft", "energy_above_hull_meV_per_atom": 17}, "notes_on_the_results": {"notes": ["By their coarse meshes of k-points, the list's energies can be several meV off.", "Spins are opposed in all of the Cr1–Cr2 pairs at 2.52 Å and in none of the Cr1–Cr1 pairs at 3.02 Å.", "This is the lowest state found from 40 collinear starts. The list's distances and energies, per Cr, are from rougher runs with fewer k-points, on one structure close to the final one. With the two compared states relaxed and with the full k-points, this state lies 289 meV per Cr below the state without moments. The list leaves out further states, from +189 up."]}}